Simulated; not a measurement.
{"formula": "Ba2Cu2SeSF2", "space_group": "P4mm", "property": "infrared spectrum", "method": {"name": "r²SCAN, from the harmonic vibrations at Γ and the Born charges", "program": "dft", "known_error": "In our tests of r²SCAN on 200 measured infrared and Raman lines of 41 crystals, half of the frequencies were within 1.6% and nine in ten within 7%, soft ones worst, but no intensity was compared with a measurement."}, "notes": ["By symmetry, the optical modes are 2B1, seen in Raman spectra alone; and 5A1 + 7E, seen in both Raman and infrared spectra.", "Only a few kinds of bond are examined in naming a mode's motion, so it may also stretch others.", "The lines are at their harmonic, transverse frequencies. Stability away from Γ wasn't calculated. Intensities are areas, averaged over directions and for a mole of the formula as it's written. A relative one has the largest as 100, and is null where symmetry forbids the line. Brackets give the direction of the field that is absorbed. Only the main shares of the kinetic energy are given.", "The remaining notes are on the crystal's structure and ground state.", "r²SCAN puts Cu's and Ag's filled d levels too high, so such a compound's gap is typically 0.6 to 1.1 eV too narrow, and can close."], "caution": "Some of these results are doubtful; see the notes after them.", "structure": {"cell": {"a": 4.154, "c": 9.145}, "sites": [["Ba", "1a", 0, 0, 0], ["Ba", "1b", 0.5, 0.5, 0.3496], ["Cu", "2c", 0.5, 0, 0.6883], ["Se", "1a", 0, 0, 0.5295], ["S", "1b", 0.5, 0.5, 0.8239], ["F", "2c", 0.5, 0, 0.1744]], "relaxed_in": "r²SCAN", "starting_structure": "a calculated one from the Open Quantum Materials Database"}, "values": {"infrared_active_lines": 12, "strongest_line_cm-1": 124, "its_intensity_km_per_mol": 479, "total_intensity_km_per_mol": 2023, "highest_polar_longitudinal_frequency_cm-1": 365, "lines": [{"frequency_cm-1": 32, "symmetry": "E (⊥ c)", "relative_intensity": 0, "raman_active": true, "kinetic_energy": "Cu 80%"}, {"frequency_cm-1": 69, "symmetry": "E (⊥ c)", "relative_intensity": 0, "raman_active": true, "kinetic_energy": "Cu 58%, Ba 34%"}, {"frequency_cm-1": 85, "symmetry": "E (⊥ c)", "relative_intensity": 2, "raman_active": true, "kinetic_energy": "Ba 89%"}, {"frequency_cm-1": 96, "symmetry": "A1 (∥ c)", "relative_intensity": 18, "raman_active": true, "kinetic_energy": "Ba 43%, Cu 30%, Se 20%"}, {"frequency_cm-1": 97, "symmetry": "B1", "relative_intensity": null, "raman_active": true, "kinetic_energy": "Cu 100%"}, {"frequency_cm-1": 124, "symmetry": "E (⊥ c)", "relative_intensity": 100, "raman_active": true, "kinetic_energy": "Se 57%, Cu 17%, S 15%", "motion": "stretches Cu–Se"}, {"frequency_cm-1": 130, "symmetry": "A1 (∥ c)", "relative_intensity": 20, "raman_active": true, "kinetic_energy": "Se 40%, Cu 36%, Ba 19%", "motion": "stretches Cu–Se"}, {"frequency_cm-1": 147, "symmetry": "A1 (∥ c)", "relative_intensity": 9, "raman_active": true, "kinetic_energy": "Ba 76%"}, {"frequency_cm-1": 195, "symmetry": "E (⊥ c)", "relative_intensity": 48, "raman_active": true, "kinetic_energy": "S 70%", "motion": "stretches Cu–S"}, {"frequency_cm-1": 207, "symmetry": "E (⊥ c)", "relative_intensity": 99, "raman_active": true, "kinetic_energy": "F 87%"}, {"frequency_cm-1": 211, "symmetry": "B1", "relative_intensity": null, "raman_active": true, "kinetic_energy": "F 100%"}, {"frequency_cm-1": 222, "symmetry": "A1 (∥ c)", "relative_intensity": 27, "raman_active": true, "kinetic_energy": "S 66%, Se 22%"}, {"frequency_cm-1": 273, "symmetry": "E (⊥ c)", "relative_intensity": 0, "raman_active": true, "kinetic_energy": "F 98%"}, {"frequency_cm-1": 289, "symmetry": "A1 (∥ c)", "relative_intensity": 100, "raman_active": true, "kinetic_energy": "F 82%"}]}, "ground_state": {"method": "r²SCAN", "program": "dft", "energy_above_hull_meV_per_atom": 3, "magnetic_order": "none"}, "notes_on_the_results": {"notes": ["The second strongest line, at 289 cm⁻¹, is 100% as strong as the strongest, so a small error could make them change places.", "The Born charges, as means over directions and each element's atoms, are 2.96 for Ba, 0.83 for Cu, −2.05 for Se, −2.11 for S and −1.71 for F. A line's dipole needn't follow from the mean Born charges, since their principal values run from 0.25 to 1.14 for Cu, from −2.42 to −1.33 for Se, from −2.48 to −1.37 for S and from −2.37 to −1.38 for F."]}, "run_times": {"this_property": ["r²SCAN DFPT Γ-point phonons, permittivity and Born charges with their ground state (8 atoms, 100 k-points, further k-points of its own for the field's response): 22 s on 16 vCPUs (AMD EPYC)."]}}